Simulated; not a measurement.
{"series": "NCCN*, on the clean faces of conductors", "what_changes": "the face", "about": "These values are gathered from the members' own records, and the series may have further members that aren't given here. A pair of members is compared in the methods that have both. The methods disagree on it if two put it in opposite orders, each by more than any stated margin, and it's otherwise too close to tell if one is within that margin. Signs are counted likewise. A percentage is null where the mean size is within the margin. Agreement between methods doesn't show that they're right.", "quantities": [{"quantity": "the energy of 2 NH3(g) + 2 CH4(g) → NCCN* + 7 H2(g), in eV", "methods_and_checks": ["Plane-wave PAW DFT. rev-vdW-DF2 made the structures and vibrations, from starts that learned potentials proposed, and r²SCAN+rVV10, optB88-vdW and RPBE are single points on those structures. optB88-vdW is close kin to rev-vdW-DF2, so their agreement shows little, and RPBE has no dispersion, so it binds large fragments too weakly. A star marks what is adsorbed. Each fragment is alone in its cell on a clean face, where a film that grows is crowded and rough. Energies are electronic, with no zero-point energy unless they say so. Against 9 binding energies of H, O and small molecules on Ru, Rh and Ir, derived from measurements, the mean absolute error was 0.33 eV (29% of the mean size) in rev-vdW-DF2, 0.49 (43%) in r²SCAN+rVV10, 0.33 (29%) in optB88-vdW and 0.29 (25%) in RPBE. In rev-vdW-DF2, all of them were too strong. RPBE's error is mostly that of NH₃ and two alkanes, which it binds too weakly or not at all. In rev-vdW-DF2, 7 differences between them of over 0.2 eV (0.61 on average) were 25% off, and 100% had the right sign. So rev-vdW-DF2 missed our pass mark (0.2 eV and 25%, with differences under 50% off and 85% right in sign). Trends between faces are barely tested. No measured case had a halogen, a precursor or a large ligand, or was on Mo or a compound. No measured case had B, Si, P, a bare cluster or a C–C scission, and the error in an energy of formation grows with each atom."], "members": [{"member": "Ir(111)", "rev-vdW-DF2": 5.25, "r²SCAN+rVV10": 5.77, "optB88-vdW": 5.14, "RPBE": 6.18}, {"member": "Ir(211)", "rev-vdW-DF2": 4.59, "r²SCAN+rVV10": 5.07, "optB88-vdW": 4.55, "RPBE": 5.64}, {"member": "Mo(110)", "rev-vdW-DF2": 1.91, "r²SCAN+rVV10": 2.25, "optB88-vdW": 1.96, "RPBE": 3.34}, {"member": "Mo(321)", "rev-vdW-DF2": 2.03, "r²SCAN+rVV10": 2.46, "optB88-vdW": 2.08, "RPBE": 3.6}, {"member": "Rh(111)", "rev-vdW-DF2": 5.08, "r²SCAN+rVV10": 5.58, "optB88-vdW": 4.94, "RPBE": 6.0}, {"member": "Rh(211)", "rev-vdW-DF2": 4.22, "r²SCAN+rVV10": 4.56, "optB88-vdW": 4.27, "RPBE": 5.64}, {"member": "Ru(0001)", "rev-vdW-DF2": 4.54, "r²SCAN+rVV10": 5.07, "optB88-vdW": 4.47, "RPBE": 5.53}, {"member": "Ru(10-15)", "rev-vdW-DF2": 3.41, "r²SCAN+rVV10": 3.85, "optB88-vdW": 3.5, "RPBE": 5.03}], "agreement": {"margin": 0.05, "all methods but RPBE": {"on_each_member's_sign": {"agree": 8, "disagree": 0}, "on_each_pair's_order": {"agree": 27, "disagree": 0, "too_close_to_tell": 1}}, "all methods": {"on_each_member's_sign": {"agree": 8, "disagree": 0}, "on_each_pair's_order": {"agree": 25, "disagree": 1, "too_close_to_tell": 2}}, "r²SCAN+rVV10 against rev-vdW-DF2": {"on_each_member's_sign": {"agree": 8, "disagree": 0}, "on_each_pair's_order": {"agree": 27, "disagree": 0, "too_close_to_tell": 1}, "mean_difference": 0.448, "mean_absolute_difference_as_percent_of_the_mean_size": 11.5, "mean_absolute_difference_in_changes_between_members_as_percent_of_their_mean_size": 5.8}, "optB88-vdW against rev-vdW-DF2": {"on_each_member's_sign": {"agree": 8, "disagree": 0}, "on_each_pair's_order": {"agree": 27, "disagree": 0, "too_close_to_tell": 1}, "mean_difference": -0.015, "mean_absolute_difference_as_percent_of_the_mean_size": 1.9, "mean_absolute_difference_in_changes_between_members_as_percent_of_their_mean_size": 6.7}, "RPBE against rev-vdW-DF2": {"on_each_member's_sign": {"agree": 8, "disagree": 0}, "on_each_pair's_order": {"agree": 25, "disagree": 1, "too_close_to_tell": 2}, "mean_difference": 1.24, "mean_absolute_difference_as_percent_of_the_mean_size": 32.0, "mean_absolute_difference_in_changes_between_members_as_percent_of_their_mean_size": 23.0}}}]}